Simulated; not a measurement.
{"material": "amorphous Zr₀.₇Nb₀.₃O₂.₁₅ on GaN", "family": "amorphous insulators on GaN and silicon carbide", "design": {"channel": "GaN", "host": "Zr", "guest": "Nb", "share": 0.3, "nitrogen": 0}, "what": "band alignment of amorphous Zr₀.₇Nb₀.₃O₂.₁₅ on GaN(0001)", "method": "The line-up is the mean of 10 stacks in r²SCAN, and the insulator's edges are the median of 6 vibrating cells in dielectric-dependent PBE0. All were quenched with the learned potential PET-MAD. The channel's edges are HSE06's, with spin–orbit coupling. The code is our DFT code, but for the channel's lattice and spin–orbit shift and the permittivity, which are VASP's. The interfaces are abrupt, with no interlayer. A stack has a gap if r²SCAN gives it over 0.3 eV at its one k-point. The others are averaged in, and the barriers are unsound if they are the majority. The optical permittivity is from r²SCAN in VASP.", "check_against_measurements": {"summary": "Barriers for holes were compared with 18 photoemission values from three groups, mostly of simple oxides on GaN. A change of insulator within one group's values was 0.63 eV off, against 1.03 eV for predicting no change, but among the metal oxides alone it was hardly better than predicting no change. Barriers for electrons failed the same check (1.6 eV off, no better than no change), and oxynitrides, the interface's own dipole and the other properties are unchecked.", "properties": {"barrier for holes": {"bar": "missed, with an error in a change of 0.63 eV, where 0.5 was allowed and predicting no change gives 1.03", "least_change_taken_as_resolved": "0.65 eV"}}, "failed": {"barrier for electrons": "an error in a change of 1.63 eV, against a bar of 0.50 and 1.60 for predicting no change"}}, "known_limit": "Against 12 measured cases on GaN and SiC, ten of this method's conduction edges were within about 0.8 eV, as often high as low. MgO's was about 3 eV too low, and that of an oxide of Al and Ti 1.5 eV too high. So a change in the barrier for electrons between insulators was no better than predicting none.", "caveats": ["By our own rule, a cell is partly crystallised if its cations' strongest Bragg peak is over half a perfect crystal's. Glassy ones have 0.15 to 0.4 of it, and some lie between.", "The hybrid's gaps of these glasses can miss those of real films by about 2 eV either way. Silica's is 9.9 eV against a measured 8.9 (Afanas'ev and Stesmans, 2000), and MgO's barriers on GaN are 2.3 eV for holes and 0.1 for electrons, against a measured 1.2 and 2.8 (Supardan and colleagues, 2019)."], "against_photoemission": "This very pair wasn't compared. In the check's ZrO₂ on GaN, the insulator's conduction edge over the channel's valence edge is 0.32 eV below one group's measured value, and the barrier for holes is 0.75 eV above one group's measured value. This design may miss by another amount.", "percent_of_stacks_with_a_gap": 100.0, "channel_gap_ev": 3.154, "values": {"electron_barrier_ev": 0.844, "hole_barrier_ev": 1.055, "insulator_gap_ev": 5.053, "density_g_cm3": 4.84, "optical_permittivity": 4.393}, "standard_errors_of_sampling": {"electron_barrier_ev": 0.111, "hole_barrier_ev": 0.088, "insulator_gap_ev": 0.147, "density_g_cm3": 0.087, "optical_permittivity": 0.08}, "partly_crystallised_but_counted_with_the_rest": {"stacks": "0 of 10", "cells_of_the_glass": "0 of 6"}, "definitions": "The barrier for holes is the channel's valence edge less the insulator's, and that for electrons is the insulator's conduction edge less the channel's. By our own rule, the glass's valence edge passes over one filled level for every 20 anions, which in oxides usually puts it 0.2 to 0.7 eV under the highest, and with nitrogen can put it further. Its conduction edge passes over up to as many empty levels that are spread over fewer than ten atoms.", "run_times": ["r²SCAN and HSE06 on the channel's crystal in our DFT code (4 atoms): 11 s on 16 vCPUs (Intel Xeon).", "melt, quench and vibrations of the glass with PET-MAD, 6 runs (104 atoms): 1,535 to 2,185 s each on 4 vCPUs (AMD EPYC).", "r²SCAN relaxation of the glass in our DFT code, 6 runs (104 atoms): 171 to 678 s each on 16 vCPUs (AMD EPYC, Intel Xeon).", "levels of the glass in our DFT code, once with HSE06 and twice with dielectric-dependent PBE0, 6 runs (104 atoms): 225 to 460 s each on 16 vCPUs (AMD EPYC, Intel Xeon).", "melt and quench of the insulator on the channel with PET-MAD, 10 runs (281 atoms): 625 to 1,730 s each on 16 vCPUs (AMD EPYC, Intel Xeon).", "r²SCAN relaxation of the stack in our DFT code, 10 runs (371 atoms): 413 to 655 s each on 16 vCPUs (AMD EPYC, Intel Xeon)."]}